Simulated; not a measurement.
{"step": "Al(acac)I2* → AlI2* + acac*", "abbreviations": {"acac": "acetylacetonate, C5H7O2"}, "face": "η₂-CuAl(001)", "about": "Part of a network of reactions for the thermal atomic layer deposition of CuAl on itself. The slab was cut from the crystal at rev-vdW-DF2's lattice (a = 12.064, b = 4.085, c = 6.914 Å), and is 11.3 Å thick, with its lowest 70% of atoms held and Al and Cu outermost. That cell is monoclinic, with β = 124.9°. In rev-vdW-DF2 it had the lowest surface energy of 43 endings of 6 low-index faces that aren't polar, each in its smallest cell, at chemical potentials midway between those of the film's equilibria with its two neighbouring solids. In rev-vdW-DF2's tests of this slab with Cl, CO and an adatom, a finer k-mesh than the energies' moved an energy of adsorption by up to 0.02 eV (1.6%), a wider cell (where the site was the same) by 0.01 eV (1.1%), and more held layers by 0.05 eV (3.6%), where the percentages are of those energies' mean size. The film is taken to be this form of the crystal, though it may grow in another, or be amorphous.", "method": "Plane-wave PAW DFT in our DFT code. rev-vdW-DF2 made the structures and vibrations, from starts that learned potentials proposed, and r²SCAN+rVV10, optB88-vdW and RPBE are single points on those structures. optB88-vdW is close kin to rev-vdW-DF2, so their agreement shows little, and RPBE has no dispersion, so it binds large fragments too weakly. A star marks what is adsorbed. Each fragment is alone in its cell on a clean face, where a film that grows is crowded and rough. Energies are electronic, with no zero-point energy unless they say so. The slab is Al72Cu66, with its lowest 96 atoms held, in a cell of 1.48 nm² by 30 Å, with a dipole correction. Its k-mesh is 2×2 shifted for structures and 3×3 shifted for energies, which are extrapolated from a Gaussian smearing of 0.2 eV. Each energy had a search for lower electronic states. rev-vdW-DF2's also tested for a magnet, and the other methods have spin only where it found one. Wavenumbers are with the slab held still, so by the reduced mass the stretch of a bond to one of its atoms is too low, by up to about half where that atom is much the lighter. Reactants and products are each at their lowest found, and apart, from runs that aren't among those timed here. Free molecules and solids were relaxed in rev-vdW-DF2 too, in cells and meshes of their own, and each method has one cutoff for them and the slab. Atoms count as bonded within 1.22 times the sum of their covalent radii plus 0.1 Å, and hollows of different stacking aren't told apart.", "search": "The learned potential PET-MAD began 32 scans, and refined the lowest, which it also tried at 24 other places. Another learned potential climbed from 32 copies of the lowest tops. DFT tried 3 of the lowest paths, and a lower one may exist. Moves between sites and conformers are taken to be faster than the step. One calculator jumped between all these structures, which is the likely cause of any warning on its trajectory's energy.", "known_errors": ["Against 15 barriers of small molecules on Ru, Rh, Ir and NiAl, derived from measurements (three are those of functionals that match molecular beams, one of them RPBE), the mean absolute error was 0.41 eV (46% of the mean size) in rev-vdW-DF2, 0.50 (55%) in r²SCAN+rVV10, 0.35 (39%) in optB88-vdW and 0.16 (18%) in RPBE. On average rev-vdW-DF2 put the 7 from the gas 0.56 eV (77%) too low, the 5 splittings on the surface 0.29 eV (31%) too low and the 3 recombinations 0.28 eV (22%) too high. In rev-vdW-DF2, 29 differences between them of over 0.2 eV (0.87 on average) were 58% off, and 86% had the right sign. So rev-vdW-DF2 missed our pass mark (0.2 eV and 25%, with differences under 50% off and 85% right in sign). RPBE met it. Trends between faces are barely tested. No measured case had a halogen, a precursor or a large ligand, or was on Mo or a silicide.", "In all 26 whole reactions that were checked against tabulated enthalpies (of metal halides, carbonyls and RuO₄), all four methods put the way from the gaseous precursor to the film too far uphill, by a mean 1.6 to 1.9 eV a molecule (47% to 57% of the mean size). Their spread doesn't show this error, and how it's shared among the steps is unknown.", "A random 162 steps were searched again on PET-MAD alone, about three times as hard and from another seed. In rev-vdW-DF2 its top was over 0.1 eV lower (about 14% of a typical barrier) in 24, and that much higher in 11. Only 10 of the lower ones were converged saddles that lead to the products, and those were at most 0.5 eV lower.", "As a test of the program alone, VASP made r²SCAN+rVV10 single points on the same structures for 1099 steps of smaller fragments without spin. Its barriers differed from our DFT code's by a mean 0.004 eV (0.6% of their mean size), and by at most 0.03."], "outcome": "The top is a saddle that was converged on DFT's forces, with a negative curvature along its mode. DFT relaxations from its two sides gave the structures before and after it. Those could stop at 0.05 eV/Å, so either may be a shelf and no true minimum.", "top_above_the_reactants_eV": {"rev-vdW-DF2": 0.81, "r²SCAN+rVV10": 0.92, "optB88-vdW": 0.84, "RPBE": 0.31, "range": "0.61 eV, 85% of their mean size (0.11 eV without RPBE)"}, "top_above_the_free_molecule_eV": {"rev-vdW-DF2": -1.56, "r²SCAN+rVV10": -1.6, "optB88-vdW": -1.75, "RPBE": -0.09, "range": "1.66 eV, 133% of their mean size (0.19 eV without RPBE)", "signs": "agree"}, "reaction_energy_eV": {"rev-vdW-DF2": 0.49, "r²SCAN+rVV10": 0.59, "optB88-vdW": 0.57, "RPBE": -0.03, "range": "0.62 eV, 148% of their mean size (0.10 eV without RPBE)", "signs": "too near zero to tell"}, "rates": {"about": "By transition-state theory, at kT/h over the highest in free energy of the top and the two sides, with no tunnelling, diffusion or count of equivalent paths. Where two fragments meet, a constant is per site, and is to be multiplied by both coverages. The adsorbate's atoms vibrate harmonically on a rigid slab, with imaginary modes and those under 50 cm⁻¹ raised to that, which understates the entropy of what is loosely bound.", "°C": [200, 300, 400], "forward": {"rev-vdW-DF2_zero_point_change_to_the_top_eV": -0.01, "rev-vdW-DF2_prefactor_over_the_top_at_300_°C_per_s": "1.1e+15", "log10_rate_constant_per_s": {"rev-vdW-DF2": [6.5, 8.0, 9.1], "r²SCAN+rVV10": [5.3, 7.1, 8.3], "optB88-vdW": [6.1, 7.8, 8.9], "RPBE": [11.8, 12.4, 12.9], "range": [6.5, 5.3, 4.6], "range_without_RPBE": [1.2, 0.9, 0.8]}}, "backward": {"rev-vdW-DF2_zero_point_change_to_the_top_eV": -0.01, "rev-vdW-DF2_prefactor_over_the_top_at_300_°C_per_s": "3.9e+12", "log10_rate_constant_per_s": {"rev-vdW-DF2": [9.2, 9.8, 10.2], "r²SCAN+rVV10": [9.2, 9.8, 10.2], "optB88-vdW": [9.7, 10.2, 10.6], "RPBE": [9.1, 9.7, 10.1], "range": [0.6, 0.5, 0.5], "range_without_RPBE": [0.5, 0.4, 0.4]}}, "from_the_gas": {"about": "Of an ideal gas that is trapped at every collision, and then either leaves or takes this step, on 15 sites a nm².", "collisions_per_site_and_s_at_10_Pa": [4100.0, 3800.0, 3500.0], "log10_chance_per_collision": {"rev-vdW-DF2": [0.0, 0.0, 0.0], "r²SCAN+rVV10": [0.0, 0.0, 0.0], "optB88-vdW": [0.0, 0.0, 0.0], "RPBE": [-4.4, -4.4, -4.4], "range": [4.4, 4.4, 4.4], "range_without_RPBE": [0.0, 0.0, 0.0]}}}, "in_rev-vdW-DF2": {"apart": {"Al(acac)I2*": "O to 1 Al (×2); C to 1 Al; I to 1 Al", "AlI2*": "Al to 3 Al and 2 Cu; I to 1 Al (×2)", "acac*": "O to 1 Al (×2)"}, "along_the_path": {"before": {"eV_against_the_top_on_the_structures_mesh": -0.3, "parting_Al1–O15_Å": 1.91, "bonded": "Al to 2 Al and 1 Cu; O to 1 Al (×2); I to 1 Al"}, "top": {"eV_against_the_top_on_the_structures_mesh": 0.0, "parting_Al1–O15_Å": 2.96, "bonded": "Al to 2 Al and 1 Cu; O to 1 Al (×2); I to 1 Al"}, "after": {"eV_against_the_top_on_the_structures_mesh": -0.06, "parting_Al1–O15_Å": 3.74, "bonded": "Al to 1 Al and 1 Cu; O to 1 Al (×2); I to 1 Al"}}, "at_the_top": {"bonds_to_the_slab_Å": {"Al1–Cu(s)": [2.29], "Al1–Al(s)": [3.1, 3.17], "O7–Al(s)": [1.8], "O15–Al(s)": [1.81], "I16–Al(s)": [2.91]}, "own_bonds_Å": {"C2–C6": 1.5, "C6–O7": 1.29, "C6–C8": 1.4, "C8–C10": 1.4, "C10–C11": 1.5, "C10–O15": 1.29, "Al1–I16": 2.7, "Al1–I17": 2.54}, "bader_charge_e": -0.95, "bader_charges_e": {"Al1": 1.54, "C2": 0.01, "C6": 0.75, "O7": -1.36, "C8": -0.03, "C10": 0.73, "C11": 0.01, "O15": -1.38, "I16": -0.74, "I17": -0.71}, "work_function_eV": {"clean": 4.1, "with_it": 3.91}, "d_band_centre_of_the_bonded_atoms_when_clean_eV": -3.42, "largest_move_of_a_slab_atom_Å": 0.36, "wavenumbers_cm-1": "45i 18 24 28 39 43 50 62 67 93 96 110 122 137 172 180 221 251 340 358 382 449 486 523 616 623 797 937 941 995 1006 1009 1025 1189 1262 1337 1341 1362 1405 1409 1417 1428 1496 1526 2919 2920 2969 2988 3050 3054 3110", "structure_Å": "Al1 0.00 0.00 2.14; C2 5.52 1.64 3.81; H3 6.41 1.83 3.18; H4 5.03 2.62 3.96; H5 5.84 1.23 4.77; C6 4.60 0.73 3.06; O7 4.12 1.18 1.95; C8 4.31 -0.55 3.55; H9 4.80 -0.85 4.47; C10 3.43 -1.47 2.97; C11 3.20 -2.82 3.57; H12 2.16 -2.88 3.93; H13 3.30 -3.58 2.78; H14 3.88 -3.04 4.39; O15 2.71 -1.17 1.93; I16 -1.25 -2.28 2.89; I17 0.68 1.34 4.18; Cu(s) 0.29 0.01 -0.13; Al(s) -1.73 1.48 0.04; Al(s) -0.43 -2.39 0.10; Al(s) 4.56 1.47 0.23; Al(s) 2.32 -1.42 0.18"}}, "notes": ["Whatever has over nine atoms other than H is in a wider cell than the rest. Each energy is taken against its own cell's clean slab.", "No barrier was sought between the gas and its adsorbed state."], "run_times": ["a search for a fragment's poses with the learned potential PET-MAD (155 atoms): 1,586 s on 16 vCPUs (Intel Xeon).", "a search for a step's saddles with the learned potential PET-MAD (155 atoms): 3,160 s on 16 vCPUs (AMD EPYC).", "rev-vdW-DF2 search for a saddle and its ends in our DFT code, with the learned potential PET-MAD choosing the steps, 2 runs (155 atoms): 3,096 to 3,166 s each on 16 vCPUs (Intel Xeon).", "rev-vdW-DF2 relaxation of a slab in our DFT code (138 atoms): 83 s on 16 vCPUs (AMD EPYC).", "rev-vdW-DF2 single point on a slab in our DFT code, with a search for lower electronic states, 3 runs (138 to 155 atoms): 58 to 1,942 s each on 16 vCPUs (AMD EPYC, Intel Xeon).", "r²SCAN+rVV10 single point on a slab in our DFT code, with a search for lower electronic states, 2 runs (138 to 155 atoms): 311 to 749 s each on 16 vCPUs (AMD EPYC, Intel Xeon).", "optB88-vdW single point on a slab in our DFT code, with a search for lower electronic states, 2 runs (138 to 155 atoms): 139 to 238 s each on 16 vCPUs (AMD EPYC, Intel Xeon).", "RPBE single point on a slab in our DFT code, with a search for lower electronic states, 2 runs (138 to 155 atoms): 79 to 166 s each on 16 vCPUs (AMD EPYC, Intel Xeon).", "searches for saddles and their ends with a learned potential, and not DFT (155 atoms): 17 s on one shared H100.", "rev-vdW-DF2 force constants of an adsorbate by finite differences in our DFT code, 3 runs (155 atoms): 1,130 to 1,826 s each on 16 vCPUs (AMD EPYC, Intel Xeon)."]}